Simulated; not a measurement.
{"step": "Rh(C2H4)2(Cp)* + H* → Rh(C2H4)2* + CpH*", "abbreviations": {"CpH": "cyclopentadiene, C5H6", "Cp": "cyclopentadienyl, C5H5"}, "face": "Rh(100)", "about": "Part of a network of reactions for the thermal atomic layer deposition of Rh on itself. The slab was cut from the crystal at rev-vdW-DF2's lattice (a = 3.811 Å), and is 7.6 Å thick, with its lowest 60% of atoms held. In rev-vdW-DF2 its surface energy is 14% above that of the lowest face that was tried, (111). In rev-vdW-DF2's tests of this slab with Cl, CO and an adatom, a finer k-mesh than the energies' moved an energy of adsorption by up to 0.01 eV (0.6%), a wider cell (where the site was the same) by 0.007 eV (0.4%), and more held layers by 0.02 eV (1.1%), where the percentages are of those energies' mean size.", "method": "Plane-wave PAW DFT in our DFT code. rev-vdW-DF2 made the structures and vibrations, from starts that learned potentials proposed, and r²SCAN+rVV10, optB88-vdW and RPBE are single points on those structures. optB88-vdW is close kin to rev-vdW-DF2, so their agreement shows little, and RPBE has no dispersion, so it binds large fragments too weakly. A star marks what is adsorbed. Each fragment is alone in its cell on a clean face, where a film that grows is crowded and rough. Energies are electronic, with no zero-point energy unless they say so. The slab is Rh125, with its lowest 75 atoms held, in a cell of 1.82 nm² by 25 Å, with a dipole correction. Its k-mesh is 2×2 shifted for structures and 3×3 shifted for energies, which are extrapolated from a Gaussian smearing of 0.2 eV. Each energy had a search for lower electronic states. rev-vdW-DF2's also tested for a magnet, and the other methods have spin only where it found one. Wavenumbers are with the slab held still, so by the reduced mass the stretch of a bond to one of its atoms is too low, by up to about half where that atom is much the lighter. Reactants and products are each at their lowest found, and apart, from runs that aren't among those timed here. For a metal complex that any cycle doses, a whole silane, H2, O2, O3 and N2O, that is only among the forms in which it lands from the gas. Atoms count as bonded within 1.22 times the sum of their covalent radii plus 0.1 Å, and hollows of different stacking aren't told apart.", "search": "The learned potential PET-MAD began 64 scans, and refined the lowest. Another learned potential climbed from 32 copies of the lowest tops. A second search began from a low pose of Rh(C2H4)2(Cp)* that DFT had relaxed. DFT tried 3 of the lowest paths, and a lower one may exist. Moves between sites and conformers are taken to be faster than the step. One calculator jumped between all these structures, which is the likely cause of any warning on its trajectory's energy.", "known_errors": ["Against 15 barriers of small molecules on Ru, Rh, Ir and NiAl, derived from measurements (three are those of functionals that match molecular beams, one of them RPBE), the mean absolute error was 0.41 eV (46% of the mean size) in rev-vdW-DF2, 0.50 (55%) in r²SCAN+rVV10, 0.35 (39%) in optB88-vdW and 0.16 (18%) in RPBE. On average rev-vdW-DF2 put the 7 from the gas 0.56 eV (77%) too low, the 5 splittings on the surface 0.29 eV (31%) too low and the 3 recombinations 0.28 eV (22%) too high. In rev-vdW-DF2, 29 differences between them of over 0.2 eV (0.87 on average) were 58% off, and 86% had the right sign. So rev-vdW-DF2 missed our pass mark (0.2 eV and 25%, with differences under 50% off and 85% right in sign). RPBE met it. Trends between faces are barely tested. No measured case had a halogen, a precursor or a large ligand, or was on Mo or a silicide.", "In all 26 whole reactions that were checked against tabulated enthalpies (of metal halides, carbonyls and RuO₄), all four methods put the way from the gaseous precursor to the film too far uphill, by a mean 1.6 to 1.9 eV a molecule (47% to 57% of the mean size). Their spread doesn't show this error, and how it's shared among the steps is unknown.", "A random 162 steps were searched again on PET-MAD alone, about three times as hard and from another seed. In rev-vdW-DF2 its top was over 0.1 eV lower (about 14% of a typical barrier) in 24, and that much higher in 11. Only 10 of the lower ones were converged saddles that lead to the products, and those were at most 0.5 eV lower.", "As a test of the program alone, VASP made r²SCAN+rVV10 single points on the same structures for 1099 steps of smaller fragments without spin. Its barriers differed from our DFT code's by a mean 0.004 eV (0.6% of their mean size), and by at most 0.03."], "outcome": "On the lowest proposed path DFT couldn't converge this step's saddle, so the barrier is only an estimate, which may be too high or too low. The top is no stationary point: DFT relaxed it with its reacting coordinates held where PET-MAD's path was highest, and with springs on any other bond within the adsorbate that was about to part. ", "reaction_energy_eV": {"rev-vdW-DF2": -0.52, "r²SCAN+rVV10": -0.45, "optB88-vdW": -0.62, "RPBE": -0.83, "range": "0.38 eV, 63% of their mean size (0.17 eV without RPBE)", "signs": "agree"}, "in_rev-vdW-DF2": {"apart": {"Rh(C2H4)2(Cp)*": "Rh to 4 Rh; C to 2 Rh (×2); H to 1 Rh; C to 1 Rh (×4)", "H*": "H to 2 Rh", "Rh(C2H4)2*": "Rh to 4 Rh; C to 1 Rh (×2)", "CpH*": "C to 1 Rh (×4); H to 1 Rh"}, "at_the_top": {"bonds_to_the_slab_Å": {"Rh1–Rh(s)": [2.56, 2.62, 2.69, 2.74], "C8–Rh(s)": [2.14, 2.37], "H10–Rh(s)": [1.83], "C14–Rh(s)": [2.23], "C16–Rh(s)": [2.14], "C18–Rh(s)": [2.22], "C20–Rh(s)": [2.14], "C22–Rh(s)": [2.22], "H24–Rh(s)": [1.77, 1.77]}, "own_bonds_Å": {"Rh1–C2": 2.17, "Rh1–C5": 2.17, "C2–C5": 1.41, "C8–H10": 1.18, "Rh1–C11": 2.12, "C8–C11": 1.48, "Rh1–C16": 2.45, "C14–C16": 1.48, "C16–C18": 1.49, "C18–C20": 1.44, "C14–C22": 1.52, "C20–C22": 1.47}, "bader_charge_e": -0.27, "bader_charges_e": {"Rh1": 0.26, "C2": -0.09, "C5": -0.12, "C8": -0.18, "C11": -0.09, "C14": -0.08, "C16": -0.12, "C18": -0.09, "C20": -0.08, "C22": -0.1}, "work_function_eV": {"clean": 5.37, "with_it": 4.51}, "d_band_centre_of_the_bonded_atoms_when_clean_eV": -1.69, "largest_move_of_a_slab_atom_Å": 0.26, "wavenumbers_cm-1": "645i 58 74 80 91 118 127 130 157 160 203 218 226 311 344 354 386 399 440 481 551 560 591 642 707 708 730 770 784 789 856 862 870 884 903 906 914 927 933 961 968 997 1022 1036 1050 1129 1175 1181 1185 1195 1201 1224 1302 1328 1373 1385 1400 1403 1472 2110 2667 2931 2951 2952 2995 3009 3010 3032 3037 3046 3070 3098"}}, "notes": ["Whatever has over nine atoms other than H is in a wider cell than the rest. Each energy is taken against its own cell's clean slab."], "doubts": ["Some of these results are doubtful; see the notes after them."], "notes_on_the_results": {"doubts": ["Rh(C2H4)2(Cp)* has a ring that lies on the slab, and holds its Rh by only one carbon, so it's well on the way to splitting."]}, "run_times": ["a search for a fragment's poses with the learned potential PET-MAD (148 atoms): 2,364 s on 16 vCPUs (Intel Xeon).", "a search for a step's saddles with the learned potential PET-MAD, 2 runs (149 atoms): 4,176 to 8,856 s each on 16 vCPUs (AMD EPYC, Intel Xeon).", "rev-vdW-DF2 search for a saddle and its ends in our DFT code, with the learned potential PET-MAD choosing the steps, 3 runs (149 atoms): 2,923 to 14,028 s each on 16 vCPUs (AMD EPYC, Intel Xeon).", "rev-vdW-DF2 relaxation of a slab in our DFT code (125 atoms): 209 s on 16 vCPUs (Intel Xeon).", "a run of our DFT code that needed more memory, 2 runs (125 to 149 atoms): 259 to 912 s each on 16 vCPUs (AMD EPYC, Intel Xeon).", "rev-vdW-DF2 single point on a slab in our DFT code, with a search for lower electronic states, 2 runs (125 to 149 atoms): 1,038 to 1,073 s each on 32 vCPUs (Intel Xeon).", "r²SCAN+rVV10 single point on a slab in our DFT code, with a search for lower electronic states, 2 runs (125 to 149 atoms): 561 to 798 s each on 16 vCPUs (Intel Xeon).", "optB88-vdW single point on a slab in our DFT code, with a search for lower electronic states, 2 runs (125 to 149 atoms): 151 to 232 s each on 16 vCPUs (AMD EPYC).", "RPBE single point on a slab in our DFT code, with a search for lower electronic states, 2 runs (125 to 149 atoms): 101 to 285 s each on 16 vCPUs (AMD EPYC, Intel Xeon).", "rev-vdW-DF2 single point on a slab in our DFT code, with a search for lower electronic states (125 atoms): 210 s on 16 vCPUs (Intel Xeon).", "searches for saddles and their ends with a learned potential, and not DFT (149 atoms): 31 s on one shared H100.", "rev-vdW-DF2 force constants of an adsorbate by finite differences in our DFT code, 4 runs (149 atoms): 2,205 to 3,215 s each on 16 vCPUs (Intel Xeon)."]}